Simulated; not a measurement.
{"material": "amorphous Zr₀.₆Al₀.₄O₁.₈ on GaN", "family": "amorphous insulators on GaN and silicon carbide", "design": {"channel": "GaN", "host": "Zr", "guest": "Al", "share": 0.4, "nitrogen": 0}, "what": "one periodic stack of amorphous Zr₀.₆Al₀.₄O₁.₈ and GaN(0001), with two interfaces", "formula": "Al16Ga120Zr24H18N120O81", "method": "Quenched from the melt with the learned potential PET-MAD, and partly relaxed in r²SCAN with the channel's inner planes held. The barriers use this stack's line-up, HSE06 edges for the channel, and dielectric-dependent PBE0 edges for the vibrating glass. The channel is two mirrored halves, whose backs are capped with hydrogen and face each other across a gap.", "check_against_measurements": {"summary": "Barriers for holes were compared with 18 photoemission values from three groups, mostly of simple oxides on GaN. A change of insulator within one group's values was 0.63 eV off, against 1.03 eV for predicting no change, but among the metal oxides alone it was hardly better than predicting no change. Barriers for electrons failed the same check (1.6 eV off, no better than no change), and oxynitrides, the interface's own dipole and the other properties are unchecked.", "properties": {"barrier for holes": {"bar": "missed, with an error in a change of 0.63 eV, where 0.5 was allowed and predicting no change gives 1.03", "least_change_taken_as_resolved": "0.65 eV"}}, "failed": {"barrier for electrons": "an error in a change of 1.63 eV, against a bar of 0.50 and 1.60 for predicting no change"}}, "known_limit": "Against 12 measured cases on GaN and SiC, ten of this method's conduction edges were within about 0.8 eV, as often high as low. MgO's was about 3 eV too low, and that of an oxide of Al and Ti 1.5 eV too high. So a change in the barrier for electrons between insulators was no better than predicting none.", "caveats": ["By our own rule, a cell is partly crystallised if its cations' strongest Bragg peak is over half a perfect crystal's. Glassy ones have 0.15 to 0.4 of it, and some lie between.", "The hybrid's gaps of these glasses can miss those of real films by about 2 eV either way. Silica's is 9.9 eV against a measured 8.9 (Afanas'ev and Stesmans, 2000), and MgO's barriers on GaN are 2.3 eV for holes and 0.1 for electrons, against a measured 1.2 and 2.8 (Supardan and colleagues, 2019)."], "against_photoemission": "This very pair wasn't compared. In the check's ZrO₂ on GaN, the insulator's conduction edge over the channel's valence edge is 0.32 eV below one group's measured value, and the barrier for holes is 0.75 eV above one group's measured value. This design may miss by another amount.", "quench_ps": 13.8, "partly_crystallised": false, "strongest_bragg_peak_of_the_cations": 0.276, "barriers_ev": {"electrons": 1.505, "holes": 1.421}, "r2scan_gap_at_one_k_point_ev": 2.411, "largest_force_left_ev_angstrom": 0.076, "structure_from_learned_potential": {"lattice_angstrom": [[9.567, 5.524, 0.0], [-9.567, 5.524, 0.0], [0.0, 0.0, 44.4]], "sites_fractional": [["Ga", 0.9971, 0.5008, 0.6308], ["Ga", 0.1581, 0.8252, 0.6319], ["Ga", 0.0041, 0.9988, 0.6327], ["Ga", 0.1708, 0.3388, 0.6311], ["Ga", 0.3314, 0.668, 0.6329], ["Ga", 0.3325, 0.1679, 0.6325], ["Ga", 0.5012, 0.5047, 0.6292], ["Ga", 0.6685, 0.8416, 0.6313], ["Ga", 0.5018, 0.0012, 0.6336], ["Ga", 0.6617, 0.3325, 0.63], ["Ga", 0.8278, 0.6682, 0.6318], ["Ga", 0.8332, 0.1701, 0.6315], ["N", 0.1649, 0.6647, 0.617], ["N", 0.3303, 0.9968, 0.6195], ["N", 0.167, 0.1689, 0.6179], ["N", 0.3334, 0.5027, 0.6163], ["N", 0.4991, 0.8355, 0.618], ["N", 0.4964, 0.3345, 0.6169], ["N", 0.6669, 0.6739, 0.6167], ["N", 0.8393, 0.0053, 0.6182], ["N", 0.6653, 0.166, 0.6165], ["N", 0.8285, 0.5019, 0.6168], ["N", 0.9954, 0.8321, 0.6168], ["N", 0.0016, 0.335, 0.6179], ["Ga", 0.1668, 0.6665, 0.5734], ["Ga", 0.3333, 0.9993, 0.5745], ["Ga", 0.1668, 0.1668, 0.5738], ["Ga", 0.333, 0.5006, 0.573], ["Ga", 0.4995, 0.8336, 0.5739], ["Ga", 0.4993, 0.3331, 0.5731], ["Ga", 0.6675, 0.6681, 0.573], ["Ga", 0.8348, 0.0009, 0.5738], ["Ga", 0.6662, 0.1659, 0.5732], ["Ga", 0.8327, 0.5006, 0.5733], ["Ga", 0.9993, 0.8332, 0.5734], ["Ga", 0.0003, 0.3335, 0.5736], ["N", 0.0, 0.5, 0.559], ["N", 0.1667, 0.8333, 0.559], ["N", 0.0, 0.0, 0.559], ["N", 0.1667, 0.3333, 0.559], ["N", 0.3333, 0.6667, 0.559], ["N", 0.3333, 0.1667, 0.559], ["N", 0.5, 0.5, 0.559], ["N", 0.6667, 0.8333, 0.559], ["N", 0.5, 0.0, 0.559], ["N", 0.6667, 0.3333, 0.559], ["N", 0.8333, 0.6667, 0.559], ["N", 0.8333, 0.1667, 0.559], ["Ga", 0.0, 0.5, 0.5149], ["Ga", 0.1667, 0.8333, 0.5149], ["Ga", 0.0, 0.0, 0.5149], ["Ga", 0.1667, 0.3333, 0.5149], ["Ga", 0.3333, 0.6667, 0.5149], ["Ga", 0.3333, 0.1667, 0.5149], ["Ga", 0.5, 0.5, 0.5149], ["Ga", 0.6667, 0.8333, 0.5149], ["Ga", 0.5, 0.0, 0.5149], ["Ga", 0.6667, 0.3333, 0.5149], ["Ga", 0.8333, 0.6667, 0.5149], ["Ga", 0.8333, 0.1667, 0.5149], ["N", 0.1667, 0.6667, 0.5005], ["N", 0.3333, 1.0, 0.5005], ["N", 0.1667, 0.1667, 0.5005], ["N", 0.3333, 0.5, 0.5005], ["N", 0.5, 0.8333, 0.5005], ["N", 0.5, 0.3333, 0.5005], ["N", 0.6667, 0.6667, 0.5005], ["N", 0.8333, 1.0, 0.5005], ["N", 0.6667, 0.1667, 0.5005], ["N", 0.8333, 0.5, 0.5005], ["N", 0.0, 0.8333, 0.5005], ["N", 1.0, 0.3333, 0.5005], ["Ga", 0.1667, 0.6667, 0.4564], ["Ga", 0.3333, 1.0, 0.4564], ["Ga", 0.1667, 0.1667, 0.4564], ["Ga", 0.3333, 0.5, 0.4564], ["Ga", 0.5, 0.8333, 0.4564], ["Ga", 0.5, 0.3333, 0.4564], ["Ga", 0.6667, 0.6667, 0.4564], ["Ga", 0.8333, 1.0, 0.4564], ["Ga", 0.6667, 0.1667, 0.4564], ["Ga", 0.8333, 0.5, 0.4564], ["Ga", 0.0, 0.8333, 0.4564], ["Ga", 1.0, 0.3333, 0.4564], ["N", 0.0, 0.5, 0.442], ["N", 0.1667, 0.8333, 0.442], ["N", 0.0, 0.0, 0.442], ["N", 0.1667, 0.3333, 0.442], ["N", 0.3333, 0.6667, 0.442], ["N", 0.3333, 0.1667, 0.442], ["N", 0.5, 0.5, 0.442], ["N", 0.6667, 0.8333, 0.442], ["N", 0.5, 0.0, 0.442], ["N", 0.6667, 0.3333, 0.442], ["N", 0.8333, 0.6667, 0.442], ["N", 0.8333, 0.1667, 0.442], ["Ga", 0.0, 0.5, 0.3979], ["Ga", 0.1667, 0.8333, 0.3979], ["Ga", 0.0, 0.0, 0.3979], ["Ga", 0.1667, 0.3333, 0.3979], ["Ga", 0.3333, 0.6667, 0.3979], ["Ga", 0.3333, 0.1667, 0.3979], ["Ga", 0.5, 0.5, 0.3979], ["Ga", 0.6667, 0.8333, 0.3979], ["Ga", 0.5, 0.0, 0.3979], ["Ga", 0.6667, 0.3333, 0.3979], ["Ga", 0.8333, 0.6667, 0.3979], ["Ga", 0.8333, 0.1667, 0.3979], ["N", 0.1667, 0.6667, 0.3835], ["N", 0.3333, 1.0, 0.3835], ["N", 0.1667, 0.1667, 0.3835], ["N", 0.3333, 0.5, 0.3835], ["N", 0.5, 0.8333, 0.3835], ["N", 0.5, 0.3333, 0.3835], ["N", 0.6667, 0.6667, 0.3835], ["N", 0.8333, 1.0, 0.3835], ["N", 0.6667, 0.1667, 0.3835], ["N", 0.8333, 0.5, 0.3835], ["N", 0.0, 0.8333, 0.3835], ["N", 1.0, 0.3333, 0.3835], ["H", 0.3333, 1.0, 0.3606], ["H", 0.1667, 0.1667, 0.3606], ["H", 0.3333, 0.5, 0.3606], ["H", 0.5, 0.8333, 0.3606], ["H", 0.6667, 0.6667, 0.3606], ["H", 0.6667, 0.1667, 0.3606], ["H", 0.8333, 0.5, 0.3606], ["H", 0.0, 0.8333, 0.3606], ["H", 1.0, 0.3333, 0.3606], ["Ga", 0.0013, 0.4961, 0.0009], ["Ga", 0.1735, 0.8324, 0.9967], ["Ga", 0.9962, 0.9947, 0.0008], ["Ga", 0.1652, 0.3298, 0.9993], ["Ga", 0.3339, 0.6622, 0.9973], ["Ga", 0.3305, 0.1587, 0.0007], ["Ga", 0.4992, 0.4917, 0.0005], ["Ga", 0.6622, 0.8246, 0.0008], ["Ga", 0.5019, 0.0022, 0.9983], ["Ga", 0.6704, 0.3307, 0.0019], ["Ga", 0.8341, 0.6605, 0.0027], ["Ga", 0.8382, 0.1663, 0.0046], ["N", 0.1703, 0.6657, 0.0131], ["N", 0.3351, 0.9963, 0.0145], ["N", 0.1638, 0.1628, 0.0141], ["N", 0.3329, 0.4964, 0.0138], ["N", 0.4972, 0.8315, 0.0126], ["N", 0.4996, 0.3264, 0.0144], ["N", 0.6653, 0.6591, 0.0155], ["N", 0.8288, 0.9921, 0.0156], ["N", 0.6668, 0.1625, 0.0157], ["N", 0.8364, 0.4969, 0.0161], ["N", 0.0047, 0.8308, 0.0134], ["N", 0.0061, 0.3345, 0.0163], ["Ga", 0.168, 0.6674, 0.0574], ["Ga", 0.3336, 0.999, 0.0581], ["Ga", 0.1664, 0.1668, 0.0582], ["Ga", 0.3329, 0.4999, 0.0579], ["Ga", 0.499, 0.8333, 0.0575], ["Ga", 0.4999, 0.3325, 0.0585], ["Ga", 0.6662, 0.6655, 0.059], ["Ga", 0.8326, 0.9983, 0.0591], ["Ga", 0.6656, 0.1655, 0.059], ["Ga", 0.8341, 0.4994, 0.0593], ["Ga", 0.002, 0.8335, 0.0579], ["Ga", 0.0019, 0.3345, 0.0594], ["N", 0.0, 0.5, 0.0729], ["N", 0.1667, 0.8333, 0.0729], ["N", 0.0, 0.0, 0.0729], ["N", 0.1667, 0.3333, 0.0729], ["N", 0.3333, 0.6667, 0.0729], ["N", 0.3333, 0.1667, 0.0729], ["N", 0.5, 0.5, 0.0729], ["N", 0.6667, 0.8333, 0.0729], ["N", 0.5, 0.0, 0.0729], ["N", 0.6667, 0.3333, 0.0729], ["N", 0.8333, 0.6667, 0.0729], ["N", 0.8333, 0.1667, 0.0729], ["Ga", 0.0, 0.5, 0.117], ["Ga", 0.1667, 0.8333, 0.117], ["Ga", 0.0, 0.0, 0.117], ["Ga", 0.1667, 0.3333, 0.117], ["Ga", 0.3333, 0.6667, 0.117], ["Ga", 0.3333, 0.1667, 0.117], ["Ga", 0.5, 0.5, 0.117], ["Ga", 0.6667, 0.8333, 0.117], ["Ga", 0.5, 0.0, 0.117], ["Ga", 0.6667, 0.3333, 0.117], ["Ga", 0.8333, 0.6667, 0.117], ["Ga", 0.8333, 0.1667, 0.117], ["N", 0.1667, 0.6667, 0.1314], ["N", 0.3333, 1.0, 0.1314], ["N", 0.1667, 0.1667, 0.1314], ["N", 0.3333, 0.5, 0.1314], ["N", 0.5, 0.8333, 0.1314], ["N", 0.5, 0.3333, 0.1314], ["N", 0.6667, 0.6667, 0.1314], ["N", 0.8333, 1.0, 0.1314], ["N", 0.6667, 0.1667, 0.1314], ["N", 0.8333, 0.5, 0.1314], ["N", 0.0, 0.8333, 0.1314], ["N", 1.0, 0.3333, 0.1314], ["Ga", 0.1667, 0.6667, 0.1755], ["Ga", 0.3333, 1.0, 0.1755], ["Ga", 0.1667, 0.1667, 0.1755], ["Ga", 0.3333, 0.5, 0.1755], ["Ga", 0.5, 0.8333, 0.1755], ["Ga", 0.5, 0.3333, 0.1755], ["Ga", 0.6667, 0.6667, 0.1755], ["Ga", 0.8333, 1.0, 0.1755], ["Ga", 0.6667, 0.1667, 0.1755], ["Ga", 0.8333, 0.5, 0.1755], ["Ga", 0.0, 0.8333, 0.1755], ["Ga", 1.0, 0.3333, 0.1755], ["N", 0.0, 0.5, 0.1899], ["N", 0.1667, 0.8333, 0.1899], ["N", 0.0, 0.0, 0.1899], ["N", 0.1667, 0.3333, 0.1899], ["N", 0.3333, 0.6667, 0.1899], ["N", 0.3333, 0.1667, 0.1899], ["N", 0.5, 0.5, 0.1899], ["N", 0.6667, 0.8333, 0.1899], ["N", 0.5, 0.0, 0.1899], ["N", 0.6667, 0.3333, 0.1899], ["N", 0.8333, 0.6667, 0.1899], ["N", 0.8333, 0.1667, 0.1899], ["Ga", 0.0, 0.5, 0.234], ["Ga", 0.1667, 0.8333, 0.234], ["Ga", 0.0, 0.0, 0.234], ["Ga", 0.1667, 0.3333, 0.234], ["Ga", 0.3333, 0.6667, 0.234], ["Ga", 0.3333, 0.1667, 0.234], ["Ga", 0.5, 0.5, 0.234], ["Ga", 0.6667, 0.8333, 0.234], ["Ga", 0.5, 0.0, 0.234], ["Ga", 0.6667, 0.3333, 0.234], ["Ga", 0.8333, 0.6667, 0.234], ["Ga", 0.8333, 0.1667, 0.234], ["N", 0.1667, 0.6667, 0.2484], ["N", 0.3333, 1.0, 0.2484], ["N", 0.1667, 0.1667, 0.2484], ["N", 0.3333, 0.5, 0.2484], ["N", 0.5, 0.8333, 0.2484], ["N", 0.5, 0.3333, 0.2484], ["N", 0.6667, 0.6667, 0.2484], ["N", 0.8333, 1.0, 0.2484], ["N", 0.6667, 0.1667, 0.2484], ["N", 0.8333, 0.5, 0.2484], ["N", 0.0, 0.8333, 0.2484], ["N", 1.0, 0.3333, 0.2484], ["H", 0.3333, 1.0, 0.2714], ["H", 0.1667, 0.1667, 0.2714], ["H", 0.3333, 0.5, 0.2714], ["H", 0.5, 0.8333, 0.2714], ["H", 0.6667, 0.6667, 0.2714], ["H", 0.6667, 0.1667, 0.2714], ["H", 0.8333, 0.5, 0.2714], ["H", 0.0, 0.8333, 0.2714], ["H", 1.0, 0.3333, 0.2714], ["O", 0.6876, 0.1889, 0.7188], ["O", 0.6442, 0.3034, 0.671], ["O", 0.1509, 0.1874, 0.9038], ["O", 0.0043, 0.7611, 0.7206], ["O", 0.8585, 0.1949, 0.9644], ["O", 0.1484, 0.5603, 0.7881], ["Al", 0.1282, 0.9154, 0.6982], ["O", 0.7494, 0.0602, 0.9218], ["O", 0.1676, 0.9618, 0.9009], ["O", 0.9518, 0.9791, 0.9599], ["Al", 0.6786, 0.5991, 0.883], ["O", 0.2886, 0.2923, 0.8504], ["Zr", 0.6046, 0.8934, 0.7701], ["O", 0.7307, 0.2697, 0.9095], ["O", 0.949, 0.0099, 0.8463], ["Al", 0.9003, 0.1806, 0.7592], ["Al", 0.6843, 0.0254, 0.6946], ["O", 0.0974, 0.7798, 0.6711], ["Al", 0.4878, 0.6174, 0.9395], ["Zr", 0.2757, 0.9603, 0.8141], ["Zr", 0.1485, 0.495, 0.9295], ["O", 0.7376, 0.0953, 0.7809], ["O", 0.1945, 0.5469, 0.8843], ["O", 0.1372, 0.0403, 0.7269], ["O", 0.6185, 0.2944, 0.8502], ["O", 0.951, 0.4842, 0.6709], ["O", 0.5059, 0.537, 0.6702], ["O", 0.4657, 0.6924, 0.7895], ["O", 0.953, 0.9539, 0.7696], ["Zr", 0.8983, 0.7532, 0.7581], ["O", 0.3548, 0.4815, 0.911], ["O", 0.3387, 0.6317, 0.955], ["O", 0.8219, 0.1804, 0.6734], ["O", 0.3541, 0.1167, 0.8428], ["O", 0.5734, 0.5133, 0.7944], ["O", 0.94, 0.1421, 0.7239], ["Zr", 0.8125, 0.7989, 0.9358], ["Al", 0.9333, 0.9277, 0.8102], ["Al", 0.7052, 0.1741, 0.9453], ["O", 0.9148, 0.3444, 0.7606], ["O", 0.5261, 0.0468, 0.9565], ["O", 0.8036, 0.6624, 0.6746], ["Al", 0.802, 0.3289, 0.6888], ["O", 0.6566, 0.9351, 0.8682], ["Zr", 0.4726, 0.3266, 0.8254], ["O", 0.5336, 0.4989, 0.8542], ["O", 0.9999, 0.5484, 0.9063], ["O", 0.392, 0.8519, 0.7664], ["Zr", 0.1076, 0.1777, 0.7021], ["Zr", 0.1696, 0.1347, 0.7692], ["O", 0.2542, 0.3031, 0.7352], ["Al", 0.7026, 0.1005, 0.8877], ["Zr", 0.4579, 0.4313, 0.7525], ["Zr", 0.0813, 0.7555, 0.8858], ["O", 0.1295, 0.4041, 0.8374], ["O", 0.0446, 0.2292, 0.7842], ["Al", 0.3129, 0.7054, 0.7924], ["O", 0.8583, 0.5542, 0.7729], ["Al", 0.3468, 0.5165, 0.6872], ["O", 0.7071, 0.3329, 0.9615], ["O", 0.3076, 0.14, 0.9595], ["Al", 0.2754, 0.9041, 0.7514], ["Zr", 0.1598, 0.0818, 0.8634], ["O", 0.6887, 0.8722, 0.6735], ["Al", 0.8019, 0.91, 0.8688], ["Zr", 0.3212, 0.2905, 0.9314], ["Zr", 0.5992, 0.6707, 0.8208], ["Zr", 0.9618, 0.1388, 0.9301], ["Zr", 0.4819, 0.1549, 0.6996], ["O", 0.5222, 0.0572, 0.8881], ["O", 0.8884, 0.952, 0.9035], ["O", 0.343, 0.1675, 0.6741], ["O", 0.1522, 0.3168, 0.9562], ["O", 0.8305, 0.6466, 0.9608], ["O", 0.3254, 0.6487, 0.6731], ["O", 0.1306, 0.7966, 0.777], ["O", 0.5312, 0.0157, 0.6757], ["O", 0.6376, 0.7695, 0.9607], ["O", 0.1305, 0.0395, 0.8114], ["Al", 0.0518, 0.3827, 0.7993], ["O", 0.4731, 0.4667, 0.959], ["O", 0.3168, 0.0563, 0.7725], ["O", 0.9073, 0.3916, 0.8171], ["O", 0.2023, 0.3535, 0.674], ["O", 0.6684, 0.4516, 0.9005], ["O", 0.2827, 0.7769, 0.8259], ["O", 0.7313, 0.8598, 0.8022], ["O", 0.4224, 0.2112, 0.9074], ["O", 0.4452, 0.6779, 0.8492], ["O", 0.8263, 0.4719, 0.7147], ["O", 0.2951, 0.821, 0.8945], ["Zr", 0.6938, 0.1996, 0.8203], ["O", 0.6487, 0.9066, 0.7273], ["Zr", 0.7461, 0.3613, 0.7528], ["Zr", 0.3428, 0.9945, 0.9263], ["O", 0.5332, 0.3201, 0.7329], ["O", 0.2207, 0.8533, 0.9563], ["O", 0.5146, 0.0051, 0.8244], ["O", 0.0095, 0.5035, 0.9594], ["O", 0.6243, 0.6758, 0.9112], ["Zr", 0.6501, 0.6966, 0.6977], ["Al", 0.9385, 0.626, 0.691], ["Al", 0.5856, 0.2666, 0.8898], ["O", 0.3032, 0.9552, 0.7138], ["O", 0.345, 0.3024, 0.7883], ["O", 0.6171, 0.2852, 0.7919], ["O", 0.1212, 0.8705, 0.848], ["O", 0.4484, 0.5692, 0.7215], ["O", 0.7443, 0.739, 0.8564], ["Zr", 0.4444, 0.8655, 0.8606], ["O", 0.8778, 0.6972, 0.9042], ["O", 0.7096, 0.6703, 0.7386], ["Zr", 0.9997, 0.6263, 0.8067], ["O", 0.0474, 0.0043, 0.674], ["Zr", 0.9867, 0.4145, 0.8654], ["Zr", 0.3146, 0.4784, 0.865], ["Zr", 0.8283, 0.4964, 0.9317], ["O", 0.8132, 0.2087, 0.8584], ["O", 0.9029, 0.751, 0.8066], ["O", 0.0038, 0.3156, 0.9066], ["O", 0.9891, 0.5983, 0.852]]}, "structure_after_r2scan": {"lattice_angstrom": [[9.567, 5.524, 0.0], [-9.567, 5.524, 0.0], [0.0, 0.0, 44.4]], "sites_fractional": [["Ga", 0.9985, 0.5016, 0.6308], ["Ga", 0.1597, 0.8266, 0.6318], ["Ga", 0.0055, 0.9999, 0.6326], ["Ga", 0.172, 0.3395, 0.6311], ["Ga", 0.3327, 0.6688, 0.6329], ["Ga", 0.334, 0.1691, 0.6324], ["Ga", 0.5022, 0.505, 0.6291], ["Ga", 0.6693, 0.842, 0.6316], ["Ga", 0.5027, 0.0021, 0.6338], ["Ga", 0.6632, 0.3333, 0.63], ["Ga", 0.8294, 0.6689, 0.6316], ["Ga", 0.834, 0.1707, 0.6316], ["N", 0.1662, 0.6656, 0.617], ["N", 0.3317, 0.9979, 0.6194], ["N", 0.1684, 0.1699, 0.6178], ["N", 0.3345, 0.5034, 0.6162], ["N", 0.5004, 0.8366, 0.6181], ["N", 0.4981, 0.3354, 0.6168], ["N", 0.6681, 0.6748, 0.6168], ["N", 0.8399, 0.0058, 0.6184], ["N", 0.6663, 0.1668, 0.6166], ["N", 0.8299, 0.5025, 0.6167], ["N", 0.9968, 0.8331, 0.6167], ["N", 0.0025, 0.3356, 0.6179], ["Ga", 0.167, 0.6666, 0.5735], ["Ga", 0.3335, 0.9994, 0.5745], ["Ga", 0.167, 0.1671, 0.5737], ["Ga", 0.3331, 0.5007, 0.573], ["Ga", 0.4997, 0.8338, 0.574], ["Ga", 0.4995, 0.3332, 0.5731], ["Ga", 0.6676, 0.6684, 0.5731], ["Ga", 0.8347, 0.0009, 0.5739], ["Ga", 0.6662, 0.166, 0.5733], ["Ga", 0.8328, 0.5007, 0.5732], ["Ga", 0.9994, 0.8333, 0.5733], ["Ga", 0.0004, 0.3335, 0.5736], ["N", 0.0, 0.5, 0.559], ["N", 0.1667, 0.8333, 0.559], ["N", 0.0, 0.0, 0.559], ["N", 0.1667, 0.3333, 0.559], ["N", 0.3333, 0.6667, 0.559], ["N", 0.3333, 0.1667, 0.559], ["N", 0.5, 0.5, 0.559], ["N", 0.6667, 0.8333, 0.559], ["N", 0.5, 0.0, 0.559], ["N", 0.6667, 0.3333, 0.559], ["N", 0.8333, 0.6667, 0.559], ["N", 0.8333, 0.1667, 0.559], ["Ga", 0.0, 0.5, 0.5149], ["Ga", 0.1667, 0.8333, 0.5149], ["Ga", 0.0, 0.0, 0.5149], ["Ga", 0.1667, 0.3333, 0.5149], ["Ga", 0.3333, 0.6667, 0.5149], ["Ga", 0.3333, 0.1667, 0.5149], ["Ga", 0.5, 0.5, 0.5149], ["Ga", 0.6667, 0.8333, 0.5149], ["Ga", 0.5, 0.0, 0.5149], ["Ga", 0.6667, 0.3333, 0.5149], ["Ga", 0.8333, 0.6667, 0.5149], ["Ga", 0.8333, 0.1667, 0.5149], ["N", 0.1667, 0.6667, 0.5005], ["N", 0.3333, 1.0, 0.5005], ["N", 0.1667, 0.1667, 0.5005], ["N", 0.3333, 0.5, 0.5005], ["N", 0.5, 0.8333, 0.5005], ["N", 0.5, 0.3333, 0.5005], ["N", 0.6667, 0.6667, 0.5005], ["N", 0.8333, 1.0, 0.5005], ["N", 0.6667, 0.1667, 0.5005], ["N", 0.8333, 0.5, 0.5005], ["N", 0.0, 0.8333, 0.5005], ["N", 1.0, 0.3333, 0.5005], ["Ga", 0.1667, 0.6667, 0.4564], ["Ga", 0.3333, 1.0, 0.4564], ["Ga", 0.1667, 0.1667, 0.4564], ["Ga", 0.3333, 0.5, 0.4564], ["Ga", 0.5, 0.8333, 0.4564], ["Ga", 0.5, 0.3333, 0.4564], ["Ga", 0.6667, 0.6667, 0.4564], ["Ga", 0.8333, 1.0, 0.4564], ["Ga", 0.6667, 0.1667, 0.4564], ["Ga", 0.8333, 0.5, 0.4564], ["Ga", 0.0, 0.8333, 0.4564], ["Ga", 1.0, 0.3333, 0.4564], ["N", 0.0, 0.5, 0.442], ["N", 0.1667, 0.8333, 0.442], ["N", 0.0, 0.0, 0.442], ["N", 0.1667, 0.3333, 0.442], ["N", 0.3333, 0.6667, 0.442], ["N", 0.3333, 0.1667, 0.442], ["N", 0.5, 0.5, 0.442], ["N", 0.6667, 0.8333, 0.442], ["N", 0.5, 0.0, 0.442], ["N", 0.6667, 0.3333, 0.442], ["N", 0.8333, 0.6667, 0.442], ["N", 0.8333, 0.1667, 0.442], ["Ga", 0.0, 0.5, 0.3979], ["Ga", 0.1667, 0.8333, 0.3979], ["Ga", 0.0, 0.0, 0.3979], ["Ga", 0.1667, 0.3333, 0.3979], ["Ga", 0.3333, 0.6667, 0.3979], ["Ga", 0.3333, 0.1667, 0.3979], ["Ga", 0.5, 0.5, 0.3979], ["Ga", 0.6667, 0.8333, 0.3979], ["Ga", 0.5, 0.0, 0.3979], ["Ga", 0.6667, 0.3333, 0.3979], ["Ga", 0.8333, 0.6667, 0.3979], ["Ga", 0.8333, 0.1667, 0.3979], ["N", 0.1667, 0.6667, 0.3835], ["N", 0.3333, 1.0, 0.3835], ["N", 0.1667, 0.1667, 0.3835], ["N", 0.3333, 0.5, 0.3835], ["N", 0.5, 0.8333, 0.3835], ["N", 0.5, 0.3333, 0.3835], ["N", 0.6667, 0.6667, 0.3835], ["N", 0.8333, 1.0, 0.3835], ["N", 0.6667, 0.1667, 0.3835], ["N", 0.8333, 0.5, 0.3835], ["N", 0.0, 0.8333, 0.3835], ["N", 1.0, 0.3333, 0.3835], ["H", 0.3333, 1.0, 0.3606], ["H", 0.1667, 0.1667, 0.3606], ["H", 0.3333, 0.5, 0.3606], ["H", 0.5, 0.8333, 0.3606], ["H", 0.6667, 0.6667, 0.3606], ["H", 0.6667, 0.1667, 0.3606], ["H", 0.8333, 0.5, 0.3606], ["H", 0.0, 0.8333, 0.3606], ["H", 1.0, 0.3333, 0.3606], ["Ga", 0.0006, 0.4966, 0.0007], ["Ga", 0.1727, 0.8329, 0.9969], ["Ga", 0.9954, 0.9951, 0.0005], ["Ga", 0.1645, 0.3302, 0.9993], ["Ga", 0.333, 0.6624, 0.9974], ["Ga", 0.3298, 0.1593, 0.0005], ["Ga", 0.4983, 0.4923, 0.0004], ["Ga", 0.6613, 0.825, 0.0008], ["Ga", 0.5012, 0.0029, 0.9982], ["Ga", 0.6697, 0.3313, 0.0019], ["Ga", 0.8333, 0.661, 0.0024], ["Ga", 0.8374, 0.1666, 0.0045], ["N", 0.1697, 0.6662, 0.0131], ["N", 0.3347, 0.9971, 0.0144], ["N", 0.1631, 0.1631, 0.014], ["N", 0.3323, 0.4968, 0.0139], ["N", 0.4965, 0.832, 0.0126], ["N", 0.499, 0.3269, 0.0144], ["N", 0.6648, 0.6595, 0.0154], ["N", 0.8281, 0.9925, 0.0155], ["N", 0.6664, 0.1631, 0.0157], ["N", 0.8359, 0.4976, 0.0159], ["N", 0.0039, 0.8313, 0.0132], ["N", 0.0054, 0.3349, 0.0162], ["Ga", 0.1679, 0.6674, 0.0574], ["Ga", 0.3336, 0.9992, 0.058], ["Ga", 0.1662, 0.1668, 0.0582], ["Ga", 0.3327, 0.4999, 0.0579], ["Ga", 0.4988, 0.8334, 0.0575], ["Ga", 0.4997, 0.3326, 0.0584], ["Ga", 0.6661, 0.6655, 0.0589], ["Ga", 0.8325, 0.9984, 0.059], ["Ga", 0.6655, 0.1656, 0.059], ["Ga", 0.834, 0.4997, 0.0592], ["Ga", 0.0018, 0.8335, 0.0579], ["Ga", 0.0019, 0.3347, 0.0593], ["N", 0.0, 0.5, 0.0729], ["N", 0.1667, 0.8333, 0.0729], ["N", 0.0, 0.0, 0.0729], ["N", 0.1667, 0.3333, 0.0729], ["N", 0.3333, 0.6667, 0.0729], ["N", 0.3333, 0.1667, 0.0729], ["N", 0.5, 0.5, 0.0729], ["N", 0.6667, 0.8333, 0.0729], ["N", 0.5, 0.0, 0.0729], ["N", 0.6667, 0.3333, 0.0729], ["N", 0.8333, 0.6667, 0.0729], ["N", 0.8333, 0.1667, 0.0729], ["Ga", 0.0, 0.5, 0.117], ["Ga", 0.1667, 0.8333, 0.117], ["Ga", 0.0, 0.0, 0.117], ["Ga", 0.1667, 0.3333, 0.117], ["Ga", 0.3333, 0.6667, 0.117], ["Ga", 0.3333, 0.1667, 0.117], ["Ga", 0.5, 0.5, 0.117], ["Ga", 0.6667, 0.8333, 0.117], ["Ga", 0.5, 0.0, 0.117], ["Ga", 0.6667, 0.3333, 0.117], ["Ga", 0.8333, 0.6667, 0.117], ["Ga", 0.8333, 0.1667, 0.117], ["N", 0.1667, 0.6667, 0.1314], ["N", 0.3333, 1.0, 0.1314], ["N", 0.1667, 0.1667, 0.1314], ["N", 0.3333, 0.5, 0.1314], ["N", 0.5, 0.8333, 0.1314], ["N", 0.5, 0.3333, 0.1314], ["N", 0.6667, 0.6667, 0.1314], ["N", 0.8333, 1.0, 0.1314], ["N", 0.6667, 0.1667, 0.1314], ["N", 0.8333, 0.5, 0.1314], ["N", 0.0, 0.8333, 0.1314], ["N", 1.0, 0.3333, 0.1314], ["Ga", 0.1667, 0.6667, 0.1755], ["Ga", 0.3333, 1.0, 0.1755], ["Ga", 0.1667, 0.1667, 0.1755], ["Ga", 0.3333, 0.5, 0.1755], ["Ga", 0.5, 0.8333, 0.1755], ["Ga", 0.5, 0.3333, 0.1755], ["Ga", 0.6667, 0.6667, 0.1755], ["Ga", 0.8333, 1.0, 0.1755], ["Ga", 0.6667, 0.1667, 0.1755], ["Ga", 0.8333, 0.5, 0.1755], ["Ga", 0.0, 0.8333, 0.1755], ["Ga", 1.0, 0.3333, 0.1755], ["N", 0.0, 0.5, 0.1899], ["N", 0.1667, 0.8333, 0.1899], ["N", 0.0, 0.0, 0.1899], ["N", 0.1667, 0.3333, 0.1899], ["N", 0.3333, 0.6667, 0.1899], ["N", 0.3333, 0.1667, 0.1899], ["N", 0.5, 0.5, 0.1899], ["N", 0.6667, 0.8333, 0.1899], ["N", 0.5, 0.0, 0.1899], ["N", 0.6667, 0.3333, 0.1899], ["N", 0.8333, 0.6667, 0.1899], ["N", 0.8333, 0.1667, 0.1899], ["Ga", 0.0, 0.5, 0.234], ["Ga", 0.1667, 0.8333, 0.234], ["Ga", 0.0, 0.0, 0.234], ["Ga", 0.1667, 0.3333, 0.234], ["Ga", 0.3333, 0.6667, 0.234], ["Ga", 0.3333, 0.1667, 0.234], ["Ga", 0.5, 0.5, 0.234], ["Ga", 0.6667, 0.8333, 0.234], ["Ga", 0.5, 0.0, 0.234], ["Ga", 0.6667, 0.3333, 0.234], ["Ga", 0.8333, 0.6667, 0.234], ["Ga", 0.8333, 0.1667, 0.234], ["N", 0.1667, 0.6667, 0.2484], ["N", 0.3333, 1.0, 0.2484], ["N", 0.1667, 0.1667, 0.2484], ["N", 0.3333, 0.5, 0.2484], ["N", 0.5, 0.8333, 0.2484], ["N", 0.5, 0.3333, 0.2484], ["N", 0.6667, 0.6667, 0.2484], ["N", 0.8333, 1.0, 0.2484], ["N", 0.6667, 0.1667, 0.2484], ["N", 0.8333, 0.5, 0.2484], ["N", 0.0, 0.8333, 0.2484], ["N", 1.0, 0.3333, 0.2484], ["H", 0.3333, 1.0, 0.2714], ["H", 0.1667, 0.1667, 0.2714], ["H", 0.3333, 0.5, 0.2714], ["H", 0.5, 0.8333, 0.2714], ["H", 0.6667, 0.6667, 0.2714], ["H", 0.6667, 0.1667, 0.2714], ["H", 0.8333, 0.5, 0.2714], ["H", 0.0, 0.8333, 0.2714], ["H", 1.0, 0.3333, 0.2714], ["O", 0.6904, 0.1944, 0.7188], ["O", 0.6475, 0.3078, 0.671], ["O", 0.1481, 0.1883, 0.9038], ["O", 0.0075, 0.7641, 0.7203], ["O", 0.8556, 0.1949, 0.9643], ["O", 0.1477, 0.5651, 0.7878], ["Al", 0.1303, 0.9185, 0.6981], ["O", 0.7473, 0.0626, 0.9214], ["O", 0.1622, 0.9611, 0.9015], ["O", 0.9496, 0.9796, 0.9598], ["Al", 0.678, 0.6019, 0.883], ["O", 0.2883, 0.2961, 0.8505], ["Zr", 0.6037, 0.8999, 0.7709], ["O", 0.7266, 0.2712, 0.9095], ["O", 0.9481, 0.0124, 0.8464], ["Al", 0.9013, 0.1833, 0.7594], ["Al", 0.6848, 0.0279, 0.695], ["O", 0.1008, 0.783, 0.671], ["Al", 0.4852, 0.6179, 0.9394], ["Zr", 0.2756, 0.9641, 0.8139], ["Zr", 0.1451, 0.4961, 0.9295], ["O", 0.74, 0.1017, 0.7813], ["O", 0.1924, 0.549, 0.8843], ["O", 0.1363, 0.0414, 0.7269], ["O", 0.6157, 0.2969, 0.8501], ["O", 0.9534, 0.4864, 0.6709], ["O", 0.5069, 0.5357, 0.6701], ["O", 0.4654, 0.6966, 0.7896], ["O", 0.9527, 0.957, 0.7698], ["Zr", 0.9029, 0.7579, 0.7582], ["O", 0.3525, 0.4825, 0.9109], ["O", 0.3359, 0.6316, 0.9551], ["O", 0.8227, 0.1819, 0.6735], ["O", 0.3531, 0.1194, 0.8428], ["O", 0.571, 0.5161, 0.7943], ["O", 0.9429, 0.1466, 0.7242], ["Zr", 0.809, 0.7995, 0.9356], ["Al", 0.9323, 0.93, 0.8104], ["Al", 0.703, 0.1755, 0.9452], ["O", 0.9191, 0.3489, 0.761], ["O", 0.524, 0.0479, 0.9564], ["O", 0.8064, 0.6638, 0.6742], ["Al", 0.8046, 0.332, 0.689], ["O", 0.6544, 0.9384, 0.8679], ["Zr", 0.472, 0.3305, 0.8255], ["O", 0.5341, 0.5035, 0.854], ["O", 0.9976, 0.5511, 0.9063], ["O", 0.3903, 0.8549, 0.7665], ["Zr", 0.1086, 0.18, 0.7021], ["Zr", 0.1679, 0.1364, 0.7694], ["O", 0.2551, 0.3039, 0.7348], ["Al", 0.7002, 0.1036, 0.8875], ["Zr", 0.4578, 0.4324, 0.7527], ["Zr", 0.0788, 0.7573, 0.8857], ["O", 0.129, 0.4094, 0.8369], ["O", 0.0461, 0.2334, 0.7842], ["Al", 0.3126, 0.7083, 0.7924], ["O", 0.8598, 0.5584, 0.7728], ["Al", 0.3492, 0.5177, 0.6873], ["O", 0.7047, 0.3343, 0.9614], ["O", 0.3068, 0.1426, 0.9594], ["Al", 0.2742, 0.9064, 0.7512], ["Zr", 0.1599, 0.0843, 0.8633], ["O", 0.6874, 0.8712, 0.674], ["Al", 0.7999, 0.9137, 0.8687], ["Zr", 0.3185, 0.292, 0.9314], ["Zr", 0.5981, 0.6742, 0.8208], ["Zr", 0.9593, 0.1397, 0.9299], ["Zr", 0.4845, 0.1595, 0.6999], ["O", 0.5204, 0.0607, 0.8875], ["O", 0.8849, 0.953, 0.9035], ["O", 0.3469, 0.1708, 0.6739], ["O", 0.1503, 0.3168, 0.9562], ["O", 0.8277, 0.6473, 0.9605], ["O", 0.3282, 0.6499, 0.6731], ["O", 0.1281, 0.8005, 0.7765], ["O", 0.5329, 0.0192, 0.6757], ["O", 0.635, 0.7701, 0.9607], ["O", 0.1299, 0.0428, 0.8116], ["Al", 0.0489, 0.3867, 0.7984], ["O", 0.4706, 0.4674, 0.959], ["O", 0.3154, 0.0584, 0.7723], ["O", 0.9065, 0.3964, 0.8171], ["O", 0.2043, 0.3552, 0.6738], ["O", 0.6618, 0.4513, 0.9006], ["O", 0.2803, 0.7796, 0.8256], ["O", 0.7312, 0.864, 0.8024], ["O", 0.4159, 0.2095, 0.9068], ["O", 0.4432, 0.6807, 0.8492], ["O", 0.8305, 0.4757, 0.7148], ["O", 0.2933, 0.8236, 0.8942], ["Zr", 0.6927, 0.2026, 0.8205], ["O", 0.6504, 0.9176, 0.7283], ["Zr", 0.7495, 0.3661, 0.753], ["Zr", 0.3391, 0.9951, 0.9264], ["O", 0.5365, 0.3243, 0.733], ["O", 0.2178, 0.8542, 0.9564], ["O", 0.5136, 0.0074, 0.8237], ["O", 0.0071, 0.5038, 0.9594], ["O", 0.6209, 0.6769, 0.911], ["Zr", 0.6527, 0.6949, 0.6973], ["Al", 0.9421, 0.6292, 0.691], ["Al", 0.5806, 0.2665, 0.8897], ["O", 0.3051, 0.9593, 0.7137], ["O", 0.3446, 0.3026, 0.7881], ["O", 0.6196, 0.2897, 0.7917], ["O", 0.1219, 0.8739, 0.848], ["O", 0.451, 0.5699, 0.7213], ["O", 0.7422, 0.7431, 0.8565], ["Zr", 0.442, 0.8683, 0.8604], ["O", 0.8711, 0.6955, 0.9036], ["O", 0.7162, 0.6774, 0.7379], ["Zr", 0.0001, 0.6303, 0.8071], ["O", 0.0506, 0.0074, 0.6737], ["Zr", 0.9865, 0.4174, 0.8652], ["Zr", 0.313, 0.4817, 0.8648], ["Zr", 0.8236, 0.4962, 0.9312], ["O", 0.8109, 0.2119, 0.8583], ["O", 0.9024, 0.7537, 0.8067], ["O", 0.0008, 0.3173, 0.9066], ["O", 0.9862, 0.6004, 0.8522]]}, "definitions": "The barrier for holes is the channel's valence edge less the insulator's, and that for electrons is the insulator's conduction edge less the channel's. By our own rule, the glass's valence edge passes over one filled level for every 20 anions, which in oxides usually puts it 0.2 to 0.7 eV under the highest, and with nitrogen can put it further. Its conduction edge passes over up to as many empty levels that are spread over fewer than ten atoms.", "run_times": ["r²SCAN and HSE06 on the channel's crystal (4 atoms): 11 s on 16 vCPUs (Intel Xeon).", "melt, quench and vibrations of the glass with PET-MAD, 6 runs (112 atoms): 2,454 to 3,212 s each on 4 vCPUs (AMD EPYC).", "r²SCAN relaxation of the glass in the DFT code, 6 runs (112 atoms): 98 to 473 s each on 16 vCPUs (AMD EPYC, Intel Xeon).", "levels of the glass in the DFT code, once with HSE06 and twice with dielectric-dependent PBE0, 6 runs (112 atoms): 279 to 484 s each on 16 vCPUs (AMD EPYC, Intel Xeon).", "melt and quench of the insulator on the channel with PET-MAD, 10 runs (289 atoms): 643 to 2,499 s each on 16 vCPUs (AMD EPYC, Intel Xeon).", "r²SCAN relaxation of the stack in the DFT code, 10 runs (379 atoms): 356 to 819 s each on 16 vCPUs (AMD EPYC, Intel Xeon)."]}